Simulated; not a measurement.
{"formula": "K2MgSiTe4", "space_group": "I-42m", "property": "spin–orbit splittings at the band edges", "method": {"name": "r²SCAN with spin–orbit coupling", "program": "dft", "known_error": "In our tests on 11 semiconductors with no atom heavier than tellurium, r²SCAN's split-off energies were typically 5% under the measured ones (in Carrier and Wei, arXiv:cond-mat/0403409), while its gaps are usually too narrow, and its spin splittings have had only one test against measurement (Sakano et al., arXiv:1205.3005)."}, "notes": ["The bands, and so the gap, were made self-consistent with spin–orbit coupling, with no atom moved.", "Coordinates of k are in the reciprocal axes of the conventional cell.", "The remaining notes are on the crystal's structure and ground state.", "The gap in r²SCAN+rVV10 is typically 20 to 30% too narrow, by our tests.", "With spin–orbit coupling a gap in r²SCAN+rVV10 is usually too narrow, so it needn't be nearer the real one than the gap without."], "structure": {"cell": {"a": 8.534, "c": 7.084}, "sites": [["K", "4c", 0, 0.5, 0], ["Mg", "2a", 0, 0, 0], ["Si", "2b", 0, 0, 0.5], ["Te", "8i", 0.1661, 0.1661, 0.2793]], "relaxed_in": "r²SCAN+rVV10", "starting_structure": "a calculated one from the Alexandria database"}, "values": {"r²SCAN_gap_without_the_coupling_eV": 1.57, "r²SCAN_gap_with_the_coupling_eV": 1.46, "valence_top_at": "Γ", "conduction_bottom_at": "zone-boundary point k = (1, 0, 0)", "valence_split_off_energy_eV": 0.45, "valence_spin_splitting_meV": 0, "valence_spin_splitting_coefficient_α_eV_Å": "under 0.05", "conduction_spin_splitting_meV": 0, "conduction_spin_splitting_coefficient_α_eV_Å": "under 0.05"}, "ground_state": {"method": "r²SCAN+rVV10", "program": "dft", "energy_above_hull_meV_per_atom": 0, "magnetic_order": "none"}, "notes_on_the_results": {"notes": ["Without the coupling, the valence edge at the zone-boundary point k = (1, 0, 0) has three levels within 272 meV. With it, the second pair of levels there lies 168 meV lower than the first, and the third 576 meV lower. That fits one threefold level which the crystal field has split, with a split-off energy of 450 meV, though the levels' orbitals weren't examined.", "Without the coupling, the conduction edge isn't a threefold level that lies clear of the other bands, so it gets no split-off energy.", "Spins at the valence edge: the band's two branches lie within 1 meV of each other. Near Γ they have no splitting that is linear in k, or one with a coefficient under 0.05 eV Å. The fit gives about 0.027, which is too small to be resolved here.", "Spins at the conduction edge: the band's two branches lie within 1 meV of each other. Near the zone-boundary point k = (1, 0, 0) they have no splitting that is linear in k, or one with a coefficient under 0.05 eV Å. The fit gives about 0.036, which is too small to be resolved here."]}, "run_times": {"this_property": ["r²SCAN single point, 2 runs (8 atoms): 6 s (32 k-points) and 22 s (144 k-points) on 4 vCPUs.", "r²SCAN single point with band energies, 2 runs (8 atoms, 32 k-points): 6 s (bands at 12 k-points) and 9 s (bands at 36 k-points) on 4 vCPUs (AMD EPYC).", "r²SCAN+SOC single point with band energies (8 atoms, 32 k-points, with a search for the band edges over many further k-points): 20 s on 16 vCPUs (AMD EPYC).", "Together these used 8.2 vCPU-minutes."]}}